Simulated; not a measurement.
{"formula": "Zr3Ga5", "space_group": "Cmcm", "property": "electron–phonon coupling and superconductivity", "method": {"name": "Harmonic phonons and their coupling to the electrons by linear response in r²SCAN, without spin–orbit coupling, and then the isotropic Eliashberg equations, with an assumed μ* of 0.13, the conventional value (arXiv:cond-mat/9604124), which we take at the phonons' root mean square energy", "program": "dft", "known_error": "In our tests on 39 superconductors it gave 0.3 to 5.5 times the measured transition temperature, and typically 1.3 times, on 20 its λ was typically 1.5 times the value inferred from experiment, and a few metals that hardly superconduct, or don't, got transitions of up to 12 K."}, "notes": ["The mesh of phonons stands for a supercell 11 Å wide. The electrons' smearing of 0.4 eV, with which the phonons were calculated, can hide a weak charge-density wave. For the sums over the Fermi surface, the phonons and their coupling were interpolated onto a much denser mesh.", "With an eighth of the points on the mesh for the Fermi surface, λ comes out within 1%. The full mesh's density of states is within 3% of the converged one. The phonons' own mesh wasn't refined. At q = (0, 0, 0.5), q = (0.5, 0.5, 0) and q = (1, 0, 0.5) in the reciprocal axes of the cell that is given, where a distortion would double the primitive cell, the phonons are merely interpolated, so an instability there could be missed.", "A transition temperature of zero means that none was found down to 0.1 K."], "values": {"electron_phonon_coupling_lambda": 0.32, "lambda_by_the_element_that_moves": {"Zr": 0.13, "Ga": 0.2}, "three_lowest_branches_share_of_lambda_percent": 18, "most_strongly_coupled_share_of_the_zone_that_gives_half_of_lambda_percent": 47, "superconducting_temperature_K": 0.0, "superconducting_temperature_at_other_mu_star_K": {"0.10": 0.16, "0.16": 0}, "superconducting_temperature_anisotropic_K": 0.0, "sommerfeld_coefficient_with_phonon_enhancement_mJ_per_K2_per_mol_of_formula_units": 8.5, "states_of_both_spins_at_fermi_level_per_eV_per_atom": 0.34, "plasma_energy_eV": 3.1, "root_mean_square_fermi_speed_1e6_m_per_s": 0.44, "coupling_weighted_logarithmic_mean_phonon_energy_meV": 16, "coupling_weighted_root_mean_square_phonon_energy_meV": 18, "lambda_times_mean_square_phonon_energy_meV2": 110, "phonon_energy_below_which_half_of_lambda_lies_meV": 16, "highest_phonon_energy_meV": 32}, "structure": {"cell": {"a": 8.86, "b": 7.103, "c": 9.018}, "sites": [["Zr", "4c", 0, 0.1409, 0.25], ["Zr", "8e", 0.2957, 0, 0], ["Ga", "4c", 0, 0.5215, 0.25], ["Ga", "8f", 0, 0.1822, 0.5511], ["Ga", "8g", 0.2078, 0.7887, 0.25]], "relaxed_in": "r²SCAN", "starting_structure": "a calculated one from the Materials Project"}, "ground_state": {"method": "r²SCAN", "program": "dft", "energy_above_hull_meV_per_atom": 0, "magnetic_order": "none"}, "run_times": {"this_property": ["r²SCAN single point (16 atoms, 32 k-points): 10 s on 4 vCPUs (AMD EPYC).", "r²SCAN single point (16 atoms, 294 k-points): 12 s on 16 vCPUs (AMD EPYC).", "r²SCAN relaxation (16 atoms, 144 k-points, 4 steps): 11 s on 16 vCPUs (AMD EPYC).", "r²SCAN DFPT electron–phonon coupling with its ground state, Boltzmann resistivity and Eliashberg equations (16 atoms, 108 k-points, 4-point q-mesh, 2,048-point fine k- and q-mesh): 68 min on 60 vCPUs (Intel Xeon).", "Together these used 68 vCPU-hours."]}}